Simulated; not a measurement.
{"formula": "Li2Au4AlSn", "space_group": "R-3m", "property": "Bader charges", "method": {"name": "r²SCAN, with Bader's analysis of the density", "program": "our DFT code", "known_error": "In our tests on over 100 crystals, our DFT code's and VASP's mean charges of an element differed by 0.01 e in the median, and by about 0.3 e at most, in perchlorates, where our DFT code's match a calculation with all the electrons."}, "notes": ["A Bader charge is not an oxidation state: in a salt it's usually smaller, and in an alloy it also counts how the atoms share the space.", "Our own script averages the atoms' charges, and gives any maximum of the density on a bond between two like atoms of a non-metal or metalloid to those atoms.", "Electrons between the atoms, as in an electride, count as an atom's unless the density has a maximum there.", "The values leave out spin–orbit coupling."], "structure": {"cell": {"a": 4.51, "c": 22.724}, "sites": [["Li", "6c", 0, 0, 0.2484], ["Au", "6c", 0, 0, 0.1138], ["Au", "6c", 0, 0, 0.3666], ["Al", "3a", 0, 0, 0], ["Sn", "3b", 0, 0, 0.5]], "relaxed_in": "r²SCAN", "starting_structure": "a calculated one from the Alexandria database"}, "values": {"mean_charges_e": {"Li": 0.87, "Au": -1.06, "Al": 1.94, "Sn": 0.54}, "mean_basin_volumes_Å3": {"Li": 3.3, "Au": 25.1, "Al": 6.5, "Sn": 19.8}}, "ground_state": {"method": "r²SCAN", "program": "our DFT code", "energy_above_hull_meV_per_atom": 1, "magnetic_order": "none"}, "run_times": {"this_property": ["Our DFT code, r²SCAN single point with Bader charges (8 atoms, 864 k-points): 42 s on 4 vCPUs (Intel Xeon)."]}}